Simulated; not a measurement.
{"formula": "Zn4AsNI2", "space_group": "I-4", "property": "Bader charges", "method": {"name": "r²SCAN, with Bader's analysis of the density", "program": "our DFT code", "known_error": "In our tests on over 100 crystals, our DFT code's and VASP's mean charges of an element differed by 0.01 e in the median, and by about 0.3 e at most, in perchlorates, where our DFT code's match a calculation with all the electrons."}, "notes": ["A Bader charge is not an oxidation state: in a salt it's usually smaller, and in an alloy it also counts how the atoms share the space.", "Our own script averages the atoms' charges, and gives any maximum of the density on a bond between two like atoms of a non-metal or metalloid to those atoms.", "The values leave out spin–orbit coupling.", "The remaining notes are on the crystal's structure and ground state.", "The gap in r²SCAN is typically 20 to 30% too narrow, by our tests.", "With spin–orbit coupling a gap in r²SCAN is usually too narrow, so it needn't be nearer the real one than the gap without."], "values": {"mean_charges_e": {"Zn": 0.81, "As": -0.72, "N": -1.48, "I": -0.53}, "mean_basin_volumes_Å3": {"Zn": 15.7, "As": 27.8, "N": 15.4, "I": 40.4}}, "structure": {"cell": {"a": 5.863, "c": 10.86}, "sites": [["Zn", "8g", 0.131, 0.2829, 0.1379], ["As", "2a", 0, 0, 0], ["N", "2c", 0, 0.5, 0.25], ["I", "2b", 0, 0, 0.5], ["I", "2d", 0, 0.5, 0.75]], "relaxed_in": "r²SCAN", "starting_structure": "a calculated one from the Open Quantum Materials Database"}, "ground_state": {"method": "r²SCAN", "program": "our DFT code", "energy_above_hull_meV_per_atom": 14, "magnetic_order": "none"}, "run_times": {"this_property": ["Our DFT code, r²SCAN single point with Bader charges (8 atoms, 200 k-points): 28 s on 4 vCPUs (Intel Xeon)."]}}